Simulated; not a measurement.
{"formula": "MgHg3Se4", "space_group": "P-43m", "property": "point defect", "of": {"defect": "Li on Hg's site"}, "method": {"name": "r²SCAN+rVV10 supercell at one k-point, searched from several starting structures in PBEsol, corrected for its size, and set against HSE06's band edges", "program": "VASP 6.6.1, with our DFT code for the band edges and the permittivity, and pydefect 0.10.1 for the correction", "known_error": "Twenty-four acceptors' levels were 0.26 eV from measured ones on average, and mostly too deep; formation energies were 0.5 eV off for Schottky and Frenkel pairs, nearly all in halides, and a like calculation of neutral oxygen vacancies was 0.8 eV off."}, "notes": ["Only the nearest neighbours are listed, so longer bonds may be left out.", "The remaining notes are on the crystal's structure and ground state.", "The ground state's two gaps alone don't show whether spin–orbit coupling has inverted the bands."], "caution": "Some of these results are doubtful; see the notes after them.", "values": {"host_band_gap_eV": 0.77, "stable_charges": [0, -1], "transition_levels": [{"charges": "0/-1", "above_valence_band_eV": 0.03, "below_conduction_band_eV": 0.74, "kind": "shallow acceptor"}], "formation_energy_with_fermi_level_at_valence_band_top_eV": {"+1": 0.84, "0": 0.81, "-1": 0.83}, "formation_energy_with_fermi_level_in_mid_gap_eV": 0.45, "growth_for_these_energies": {"favours_the_defect": "most", "chemical_potentials_from_elements_at_0_K_eV": {"Li": -2.1, "Hg": -0.44}, "in_equilibrium_with": ["the phases into which the crystal would decompose, in its place", "solid HgSe from the Materials Project", "solid MgSe from the Materials Project", "solid Li₂Se from the Materials Project", "solid MgSe₂ from the Materials Project"]}}, "structure": {"cell": {"a": 6.089}, "sites": [["Mg", "1a", 0, 0, 0], ["Hg", "3c", 0, 0.5, 0.5], ["Se", "4e", 0.2437, 0.2437, 0.2437]], "relaxed_in": "r²SCAN+rVV10", "starting_structure": "a calculated one, made by putting other elements into a structure from the Materials Project or the Crystallography Open Database and relaxing it with the learned potential PET-OMat"}, "ground_state": {"method": "r²SCAN+rVV10", "program": "our DFT code", "energy_above_hull_meV_per_atom": 37, "magnetic_order": "none"}, "notes_on_the_results": {"notes": ["Charges from +1 to −1 were calculated, in a supercell of 48 atoms whose images lie 10.5 Å apart. There, at one mean-value k-point, away from Γ, VASP relaxed ten defect structures with PBEsol, and then, with r²SCAN+rVV10, the best at each charge that the defect held. A relaxation stops, often at its first step in the second functional, once it is predicted to gain under 4 meV more in the first or 8 meV in the second, and that gain is counted. One that runs out of steps may have up to 50 meV left. The size correction (after Kumagai and Oba) uses a static permittivity of 18.2, from our DFT code's perturbation theory with r²SCAN. That functional gives this crystal a direct gap of only 0.33 eV, so the permittivity is a rough one, from a coarse k-mesh that avoids the points of high symmetry.", "Aligned by the mean electrostatic potential, HSE06's valence-band top lies 0.25 eV below r²SCAN+rVV10's, and its conduction-band bottom 0.24 eV above r²SCAN+rVV10's, whose gap is 0.28 eV with the supercell's settings. These values leave out spin–orbit coupling, which narrows the ground state's gap by 0.10 eV. Unless it is said below, a deep level stays put while those edges move, so its depth changes by that edge's shift.", "The level (0/−1) is shallow: no deeper state of its hole was found by a search that began in PBEsol, and a hydrogen-like model with a calculated band mass of 0.64 free-electron masses binds it by roughly 0.026 eV. No positive state was found to be stable in the gap (though the crossing (+1/−1) lies only 0.01 eV inside the valence band).", "At a charge of −1, it has 4 Se at 2.53 Å, where Hg had 4 Se at 2.66 Å.", "At a charge of +1 it or the atoms near it can rearrange, but the best such structure that was found misses being stable by 0.04 eV where it comes nearest: it has 4 Se at 2.43 to 2.55 Å, where Hg had 4 Se at 2.66 Å, and lies 0.4 Å off the site, and 2 Se atoms have moved 1.0 Å off their sites, and two Se have formed a bond of 2.42 Å.", "These energies put the crystal 37 meV per atom above its competing phases of other formulas, so it is taken as level with them, which narrows the chemical potentials' range or fixes them.", "Another form of this crystal is 1 meV per atom lower, so this one may be unstable to a distortion that this supercell can't hold.", "The remaining notes are on the crystal's structure and ground state.", "In r²SCAN+rVV10, a gap as narrow as this crystal's is often half the real one, or less."]}, "run_times": {"this_property": ["Our DFT code, r²SCAN single point, 2 runs (8 atoms): 5 s (54 k-points) and 7 s (256 k-points) on 4 vCPUs (AMD EPYC).", "Our DFT code, r²SCAN single point with band energies, 3 runs (8 atoms, 5×5×5 k-mesh): from 6 s (bands at 2 k-points) to 10 s (bands at 36 k-points) on 4 vCPUs (AMD EPYC), summing to 25 s.", "Our DFT code, HSE06 single point with band energies (8 atoms, 5×5×5 k-mesh, bands at 1 k-point): 47 s on 16 vCPUs (AMD EPYC).", "Our DFT code, r²SCAN single point with band energies (8 atoms, 5×5×5 k-mesh, bands at 4 k-points): 7 s on 4 vCPUs (AMD EPYC).", "Our DFT code, r²SCAN DFPT permittivity and Born charges with their ground state (8 atoms, 32 k-points): 3.6 min on 4 vCPUs (AMD EPYC).", "Our DFT code, r²SCAN DFPT Γ-point phonons with their ground state (8 atoms, 32 k-points): 11 min on 4 vCPUs (AMD EPYC).", "pydefect, finite-size charge corrections, 9 runs: 2 to 3 s each on 4 vCPUs (AMD EPYC), summing to 24 s.", "Its runs, timed or not, include those on the perfect crystal, and any on an element, but not those behind its hull of competing phases."]}}